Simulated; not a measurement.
{"formula": "Hf2ON2", "space_group": "I4/mmm", "property": "band gap's change with temperature", "method": {"name": "the non-adiabatic theory of Allen, Heine and Cardona, with r²SCAN's electrons and harmonic phonons from displaced atoms in a supercell, and a learned potential's thermal expansion", "program": "VASP 6.6.1, with our DFT code for the Born charges, the electronic permittivity and the expansion's effect on the gap; UPET 0.3.1 for the learned potentials; phonopy 4.13.0 to test the phonons; and our own scripts for the force constants, the longest polar waves, Fröhlich's estimate and the expansion", "known_error": "In our tests on tetrahedral group IV, III–V and II–VI semiconductors, 12 slopes near 300 K were typically 12% off measurement, mostly too gentle, and 15 zero-point shifts 40% off (most against the values in Miglio et al., arXiv:2011.12765), mostly too large in size, but other crystals may err far more: in LiH the method missed nearly all of the gap's measured fall from 0 to 300 K."}, "notes": ["Each shift, and each change of the cell, is from the static crystal, whose atoms are at rest. A band edge's shift is positive upward in energy. The edges' wave vectors are the ground state's, and a real or warm crystal may order its valleys otherwise. Excitons, spin–orbit coupling and the phonons' anharmonicity are left out.", "The thermal expansion is by the quasi-harmonic approximation to first order, in the learned potential PET-OMAD, on a structure that the potential relaxed and DFT didn't. Its strains are put on the cell that is given, and DFT gives their effect on the gap.", "Such potentials' expansions are typically 10 to 20% off measurement, and sometimes far more, and they often err on which axis expands more.", "The phonons were calculated in one supercell, of 80 atoms and with one wave vector for its electrons, and interpolated to a mesh of 18×18×18, with a correction for longer polar waves.", "A broadening of the levels by 20 meV leaves the polar phonons' part of the slope unsure by about 20%, and usually too steep.", "With Hf, spin–orbit coupling can change an edge and its shift.", "Fröhlich's binding, αħω, is what the field of the polar phonons alone would give a carrier at its band edge, and is only for comparison. Its mass is the square of the mean of √m over directions and over the edge's bands, a polar phonon's energy from the edge.", "A band edge's k is in the reciprocal vectors of the cell that is given.", "The gap at 300 K is the ground state's gap without spin–orbit coupling plus the shift, so it has that gap's error.", "The remaining notes are on the crystal's structure and ground state.", "The gap in r²SCAN is typically 20 to 30% too narrow, by our tests."], "caution": "Some of these results are doubtful; see the notes after them.", "structure": {"cell": {"a": 3.991, "c": 10.852}, "sites": [["Hf", "4e", 0, 0, 0.179], ["O", "2a", 0, 0, 0], ["N", "4d", 0, 0.5, 0.25]], "relaxed_in": "r²SCAN", "starting_structure": "a calculated one from the Open Quantum Materials Database"}, "values": {"slope_at_300_K_meV_per_K": -0.3, "zero_point_shift_meV": -245, "shift_at_300_K_meV": -295, "change_from_0_to_300_K_meV": -50, "band_gap_at_300_K_in_r²SCAN_eV": 2.05, "by_vibrations_at_a_fixed_lattice": {"slope_at_300_K_meV_per_K": -0.2, "zero_point_shift_meV": -229, "shift_at_300_K_meV": -260}, "by_thermal_expansion": {"slope_at_300_K_meV_per_K": -0.1, "zero_point_shift_meV": -15, "shift_at_300_K_meV": -35}, "valence_edge_at_a_fixed_lattice": {"at": "a point near k = (0.23, 0.23, 1)", "slope_at_300_K_meV_per_K": 0.1, "zero_point_shift_meV": 127, "shift_at_300_K_meV": 144}, "conduction_edge_at_a_fixed_lattice": {"at": "Γ", "slope_at_300_K_meV_per_K": -0.1, "zero_point_shift_meV": -103, "shift_at_300_K_meV": -116}, "frohlich_coupling": {"hole": 1.3, "electron": 0.95}, "frohlich_binding_meV": {"hole": 121, "electron": 90}, "frohlich_mass_m_e": {"hole": 0.89, "electron": 0.49}, "mean_electronic_permittivity": 4.9, "mean_static_permittivity": 11.7, "mean_polar_phonon_meV": 93, "mean_phonon_meV": 47, "rms_displacement_along_one_axis_pm": {"N": {"0 K": 5.1, "300 K": 7.6}, "O": {"0 K": 6.5, "300 K": 10.9}, "Hf": {"0 K": 2.7, "300 K": 6.2}}, "volume_change_in_a_learned_potential_percent": {"0 K": 0.42, "300 K": 0.31}, "axes_change_at_300_K_in_a_learned_potential_percent": {"a": 0.3, "c": -0.29}}, "ground_state": {"method": "r²SCAN", "program": "our DFT code", "energy_above_hull_meV_per_atom": 46, "band_gap_eV": 2.35, "band_gap_with_spin_orbit_eV": 2.36, "magnetic_order": "none"}, "notes_on_the_results": {"notes": ["A second learned potential, PET-MAD, gives its own expansion, likewise of a structure that it relaxed, which moves the gap by −13 meV at 0 K and −27 meV at 300 K, with a slope of −0.073 meV/K.", "Halving that mesh moves the shifts at 0 and 300 K by 27 and 20 meV, and the slope by 0.05 meV/K.", "Another valley lies close to the valence edge, and may shift differently.", "In VASP's runs for the vibrations, the gap between the wave vectors of the ground state's edges is 2.34 eV before any shift.", "The remaining notes are on the crystal's structure and ground state.", "The crystal's relaxation began in space group C2/m with 5 atoms in the primitive cell, and ended within 0.03 Å of the higher symmetry of space group I4/mmm.", "The crystal lies 46 meV per atom above another structure of this formula, one from the Materials Project in space group P1."]}, "run_times": {"this_property": ["Our DFT code, r²SCAN single point, 8 runs (5 atoms): from 8 s (192 k-points) to 13 s (512 k-points) on 4 vCPUs (AMD EPYC), summing to 80 s.", "Our DFT code, r²SCAN DFPT permittivity and Born charges with their ground state (5 atoms, 192 k-points, 768-point k-mesh for the field's response in a reduced basis, 2,160-point k-mesh for the sum of the electric susceptibility): 5.5 min on 4 vCPUs (AMD EPYC).", "The learned potential PET-OMAD, relaxation, and quasi-harmonic phonons in supercells (5-atom unit cell): 1.8 min on 4 vCPUs (AMD EPYC).", "Our DFT code, r²SCAN single point with band energies, 12 runs (5 atoms, 128 k-points): from 6 s (bands at 64 k-points) to 10 s (bands at 44 k-points) on 4 vCPUs (AMD EPYC), summing to 95 s.", "The learned potential PET-MAD, relaxation, and quasi-harmonic phonons in supercells (5-atom unit cell): 53 s on 4 vCPUs (Intel Xeon)."]}}